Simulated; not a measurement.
{"formula": "Ba8ZnSn2", "space_group": "C2/m", "property": "magnetic moments under pressure", "method": {"name": "r²SCAN, from cells of slightly less and more volume with the shape and atoms relaxed, at 0 K", "program": "dft", "known_error": "In our tests of r²SCAN on three strongly magnetic metals, the net moment's fall with pressure was within 12% of the measured one in two of them, but three times too small in YFe₂, and in 29 crystals whose d ln m/d ln V was 1 or more, another meta-GGA found no magnetic order in half, and typically differed by a factor of two in the rest."}, "notes": ["The values leave out spin–orbit coupling.", "The remaining notes are on the crystal's structure and ground state.", "r²SCAN can give a metal moments that are too large, or that the real one lacks, and can choose the wrong order."], "structure": {"cell": {"a": 21.744, "b": 5.883, "c": 8.126, "beta": 103.39}, "sites": [["Ba", "4i", 0.0918, 0, 0.4415], ["Ba", "4i", 0.1589, 0, 0.9581], ["Ba", "4i", 0.2898, 0, 0.6934], ["Ba", "4i", 0.4684, 0, 0.2041], ["Zn", "2a", 0, 0, 0], ["Sn", "4i", 0.3076, 0, 0.2753]], "relaxed_in": "r²SCAN", "starting_structure": "a calculated one from the Alexandria database"}, "values": {"log_moment_slope_with_log_volume": 0.56, "hydrostatic_bulk_modulus_GPa": 14.7}, "ground_state": {"method": "r²SCAN", "program": "dft", "energy_above_hull_meV_per_atom": 42, "magnetic_order": "antiferromagnetic"}, "notes_on_the_results": {"notes": ["With 2% less and more volume (steps of 0.02 in ln V), and the shape and atoms relaxed, in the same magnetic order, the pressure changes by +0.30 and −0.28 GPa, which is a bulk modulus of 14.7 GPa. Each 1% of volume changes a by 0.35%, b by 0.18% and c by 0.41%, and the angles too.", "The integral of the spin density's size, which is 0.30 μB per atom, changes by −1.16% when squeezed and by +1.06% when stretched, so d ln m/d ln V is 0.56."]}, "run_times": {"this_property": ["r²SCAN relaxation in a fixed cell, 7 runs (22 atoms, 100 k-points, spin-polarised): from 89 s to 5.6 min (both of those: 4 steps) on 16 vCPUs, summing to 21 min."]}}